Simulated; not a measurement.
{"formula": "Sc5ZrRh6", "space_group": "Cmmm", "property": "relaxed structure and formation energy", "method": {"name": "r²SCAN", "program": "dft", "known_error": "On alloys and other crystals with few anions or none in our tests, it missed measured formation enthalpies by 0.05 eV per atom and volumes by 1.5% on average. Its competing phases and elements may have used any of our builds. Put on one zero, their energies agreed within 0.13 meV per atom in nine of ten, but about one magnetic run in fifty ended in another state."}, "notes": ["A learned potential took the relaxation's first steps, and DFT finished it. No distortion of lower symmetry was looked for, except any that an order of spins or orbitals brings, so the crystal may be unstable against one.", "The hull is built from a list of measured and predicted phases of these elements, in the same method. Most of those were relaxed by a learned potential and then loosely by DFT, which in a few left the potential's cell as it was.", "In our tests the cohesive energies of 22 transition metals missed by 0.4 eV per atom on average, and a compound carries its elements' errors in proportion.", "The states at the Fermi level are averaged over about 0.1 eV.", "A label such as Sc1 counts that element's sites, in the structure's order.", "The formation energy is relative to hcp Sc (ferromagnetic in r²SCAN, unlike the real metal; the moments lower that metal by about 40 meV per Sc atom), ω-Zr (lower in r²SCAN than its usual form) and fcc Rh.", "Our list of phases has no other structure of this formula, so none was compared."], "values": {"formation_energy_eV_per_atom": -1.033, "energy_above_hull_meV_per_atom": 8, "cohesive_energy_eV_per_atom": 5.91, "band_gap_eV": 0.0, "states_at_fermi_level_per_eV_per_atom": 0.5, "unenhanced_sommerfeld_coefficient_mJ_per_K2_per_mol_of_atoms": 1.18, "density_g_per_cm3": 7.69, "volume_Å3_per_atom": 16.79, "magnetic_order": "none", "dimensions_of_bonding": 3, "is_polar": false, "nearest_neighbours_Å": {"Sc–Rh": 2.78, "Zr–Rh": 2.78}, "neighbours": {"Sc1": "8 Rh (4 at 2.78 and 4 at 2.80 Å), 4 Sc at 3.23 Å and 2 Zr at 3.23 Å", "Sc2": "8 Rh (4 at 2.79 and 4 at 2.81 Å) and 6 Sc (2 at 3.22 and 4 at 3.23 Å)", "Sc3": "8 Rh (2 at 2.78, 4 at 2.79 and 2 at 2.81 Å), 4 Sc (2 at 3.18 and 2 at 3.23 Å) and 2 Zr at 3.25 Å", "Zr": "8 Rh at 2.78 Å and 6 Sc (2 at 3.23 and 4 at 3.25 Å)", "Rh1": "2 Zr at 2.78 Å, 6 Sc (2 at 2.80 and 4 at 2.81 Å) and 6 Rh (1 at 3.20, 4 at 3.21 and 1 at 3.27 Å)", "Rh2": "7 Sc (2 at 2.78, 4 at 2.79 and 1 at 2.81 Å), 1 Zr at 2.78 Å and 6 Rh (2 at 3.21, 2 at 3.23 and 2 at 3.25 Å)"}, "lowest_mixture_of_other_formulas": [{"formula": "ScRh", "space_group": "Pm-3m", "share_of_atoms": 0.833, "formation_energy_eV_per_atom": -1.075, "structure_is_from": "the Materials Project"}, {"formula": "ZrRh", "space_group": "Pnma", "share_of_atoms": 0.167, "formation_energy_eV_per_atom": -0.871, "structure_is_from": "the Materials Project"}], "energy_above_that_mixture_meV_per_atom": 8}, "structure": {"cell": {"a": 4.559, "b": 13.674, "c": 6.464}, "sites": [["Sc", "2a", 0, 0, 0], ["Sc", "4i", 0, 0.3332, 0], ["Sc", "4j", 0, 0.3311, 0.5], ["Zr", "2d", 0, 0, 0.5], ["Rh", "4l", 0, 0.5, 0.2526], ["Rh", "8n", 0, 0.1653, 0.25]], "relaxed_in": "r²SCAN", "before_relaxation": {"source": "a calculated one from the Alexandria database", "space_group": "Cmmm", "cell": {"a": 4.529, "b": 13.583, "c": 6.663}, "sites": [["Sc", "2a", 0, 0, 0], ["Sc", "4i", 0, 0.3332, 0], ["Sc", "4j", 0, 0.331, 0.5], ["Zr", "2d", 0, 0, 0.5], ["Rh", "4l", 0, 0.5, 0.2518], ["Rh", "8n", 0, 0.1657, 0.2495]]}}, "notes_on_the_results": {"notes": ["The relaxed crystal is itself among the listed phases, one from Alexandria.", "No lower state came from starting with parallel spins."]}, "run_times": {"relaxation_and_ground_state": ["The learned potential PET-MAD, first guess at the structure, which DFT may not use (12 atoms): 12 s on 4 vCPUs (Intel Xeon).", "r²SCAN single point, 5 runs (12 atoms): from 13 s (160 k-points, light settings) to 30 s (432 k-points) on 4 vCPUs (AMD EPYC), summing to 1.8 min.", "r²SCAN relaxation, 2 runs (12 atoms): 12 s (192 k-points, 5 steps) and 25 s (432 k-points, 7 steps) on 16 vCPUs (AMD EPYC).", "r²SCAN single point with band energies (12 atoms, 216 k-points, bands at 214 k-points): 14 s on 16 vCPUs (AMD EPYC).", "Together these used 22 vCPU-minutes."]}}